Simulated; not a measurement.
{"subject": "A step of wet etching: the Ga–N bond of Ga(OH)₂(H₂O)–NH₂, attacked in water by OH⁻, with 3 further water molecules", "context": "The cluster is a free molecule that stands for one site of GaN, with no lattice to hold it. A metal starts with at most four neighbours here, fewer than it has in many solids, and so may react far more easily than its film. Its levels include its uptake of water, which is taken to be fast, so they aren't like for like with a nonmetal's. It can take up only the case's own few waters, which it shares with any second metal, so it may still have too few. The etchant is met in TMAH, KOH and ammonia baths. Clusters and etchants are crossed systematically, so this needn't be a workable etch, and one step's rate isn't a film's etch rate.", "cluster_smiles": "[OH][Ga:1]([OH])(<-[OH2])[NH2:2]", "etchant_smiles": "[OH-:3]", "numbered_atoms": "1 is the centre, 2 leaves it, and 3 or an atom like it attacks. Protons on N, O, S and halogens are free to move, so the names are of the starting forms.", "total_charge": -1, "method": {"search": "A learned potential (OrbMol-v2), with a correction for the solvent that we fitted to DFT, searched at random for the complexes, intermediates and saddles, with protons passing directly or by way of the other molecules. It kept only paths on which the named etchant breaks the named bond, though a water may bind the centre too, and which leave the cluster's other bonds whole. So an attack by another of the molecules, on another bond or on a capping group may be faster. Most of that search ran on a quicker network that we taught to copy the potential, which then refined the lowest. A second search tried more of the waters on each metal, and other ways of sharing them and their protons, at the minima and saddles of the likelier paths, and a third did so again at those that then seemed to decide the barrier. DFT converged those that seemed clearly lower, and ωB97M-V chose among them. B3LYP-D4 binds each of a metal's ligands about 10 kJ/mol more weakly than ωB97M-V. That, and its liking for H₃O⁺, were then allowed for in choosing those forms, the paths and the side wells. All structures are closed shells, so no path by way of radicals, or of the solid's own electrons and holes, was searched.", "structures_and_vibrations": "B3LYP-D4 in PySCF, in a C-PCM continuum of water with SMD's radii (but at least 2 Å for metals), then converged the lowest candidates, followed each saddle downhill to both its ends by relaxations in short steps, and gave the vibrations, by differences of its forces. Its basis is def2-SVP on H to F, and def2-TZVP on heavier atoms without the main groups' f functions, with diffuse functions on N, chalcogens and halogens. Every structure, vibration and energy here is from DFT or beyond. ", "energies": "Final energies are single points by PySCF, in the def2-TZVPD basis with density fitting, in SMD's continuum of water at 25 °C, with SMD18's radii for Br and I and at least 2 Å for each metal. Elements past Kr have def2's scalar-relativistic core potentials, and there is no other relativity, no spin–orbit coupling and no counterpoise correction. The second continuum is C-PCM, with 1.2 times the van der Waals radii (1.32 Å for H, and at least 2.4 Å for metals) and no surface tensions. The values in a vacuum are on the same structures. There most ions with two or more negative charges don't bind their last electrons, which only the basis holds in. CCSD(T) is a composite estimate of its basis limit in a vacuum, with ωB97M-V's solvation energy added: Hartree–Fock in quadruple zeta, MP2's correlation extrapolated from triple and quadruple zeta (both by PySCF), and Psi4's DLPNO-CCSD(T) less its local MP2 in triple zeta, with its normal cut-offs, but for a tight one on pairs and looser ones on triples. The bases are jun-cc-pV(n+d)Z for H, B to F and Al to Cl, cc-pwCVnZ for the d block, and aug-cc-pwCVnZ less its highest diffuse shell for the heavier p block, with core potentials from Cu on. The d block's outer cores and the heavier p block's d shells are correlated, and other cores are frozen. On 14 small reactions of ours, the local approximation was 0.014 eV (0.6% of their mean size) from canonical CCSD(T) on average, and at most 0.04 eV (3%), and bound every complex a little too weakly.", "charges_and_bond_orders": "Charges, Wiberg's bond orders (both in intrinsic atomic orbitals) and frontier levels are ωB97M-V's in SMD. Atoms are numbered by their lines in that point's own structure, and angles are in degrees.", "free_energies": "A free energy adds to each method's energy the zero-point and thermal terms of a rigid rotor and harmonic oscillator, with Grimme's free-rotor entropy for soft modes, at 1 mol/L. Each state is the lowest arrangement that was found for it, with no symmetry number or entropy of conformers, so values are for one bond. Changes of conformer and of hydrogen bonds, the moves of protons away from an intermediate's centre or within the reactants' and products' complexes, and a metal's uptake of water are all taken to be fast.", "barriers_and_rates": "The barrier is the largest rise in free energy along the path, from the separate reactants, their complex, or any intermediate that is reached before that rise's top. B3LYP-D4, with estimated thermal terms, judges which minima off the path are so reached. But where such a minimum seemed deep enough to raise the barrier, and its way in lay within about 30 kJ/mol of that top, ωB97M-V at 25 °C settles it for all methods. Every method's barrier is along the path that is lowest by ωB97M-V, which needn't be its own lowest. Rates are Eyring's, with no tunnelling or recrossing. The continuum is that of pure water at 25 °C at every temperature, which is a rough stand-in for a hot or concentrated bath, and its own entropy is counted in the energy. Bringing molecules together costs a gas's entropy here, so a barrier from the separate reactants probably grows too fast with temperature, by roughly 15 kJ/mol in 100 K, and these rates give no reliable activation energy."}, "known_errors": "These calculations missed their check against measurements, in every method. On 31 measured rates of molecules in water, ωB97M-V's barriers are 13 kJ/mol (17%) off on average, which is over a hundredfold in rate. It orders 49 of 53 clearly different pairs of molecules' rates rightly, but its differences are about as far off as the measured ones are large. Against 19 etch rates of Si, Ge and their compounds, each taken as one site's barrier, it's 27 kJ/mol (30%) off, and orders only 16 of 21 clear pairs rightly, so it doesn't predict selectivities. Its 22 activation energies are 30 kJ/mol (51%) too low on average. No molecule tested an oxidation, fluoride's attack on Si, or any bond of Si or Ge but Si–O, and nothing tested HfO₂, ZrO₂, a low-k film or any III–V compound but AlN. For metals, ωB97M-V's barriers are 15 kJ/mol (29%) too low on average for eight exchanges on dissolved Al and Ga. Against nine etch rates of metals' oxides they are 44 (54%) too low, and order only 8 of 14 clear pairs rightly. Water's own path also runs in such a bath, so a barrier above water's doesn't mean that this etchant slows the step. In our own tests, three new searches in place of the one, with an earlier and less thorough way of following them up, moved 102 barriers by 4 kJ/mol (6%) on average, 13 of them by over 10, and by at most 26. Converging and vibrating the structures again in a triple-zeta basis on every atom moved 21 smaller cases' barriers by 1.2 kJ/mol (1.4%) on average, and by at most 4. The forces leave out the grid's response. Adding it, on a finer grid, moved 34 structures' free energies by 0.3 kJ/mol on average (0.4% of a typical barrier), and by at most 3.", "separate_reactants": {"about": "The zero of every level is the cluster alone at 1 mol/L, and the etchant together with its waters at 1 mol/L, each in the continuum. The cluster's form has NH₃(Ga) and OH(Ga) in place of the named form's NH₂(Ga) and OH₂(Ga), since none was found that is clearly lower by ωB97M-V. Its metal has taken up no more water there, so the other levels include any that it then binds.", "cluster": {"centre": "Ga2", "centre's_charge": 1.38, "centre's_neighbours": [{"atoms": "Ga2–N1", "group": "NH₃, which leaves", "length_ang": 2.02, "bond_order": 0.44, "charge": -0.79, "hydrogen_bonds_accepted": 0}, {"atoms": "Ga2–O3", "group": "OH", "length_ang": 1.849, "bond_order": 0.68, "charge": -0.95, "hydrogen_bonds_accepted": 0, "angle_from_the_leaving_atom": 108}, {"atoms": "Ga2–O4", "group": "OH", "length_ang": 1.847, "bond_order": 0.69, "charge": -0.95, "hydrogen_bonds_accepted": 0, "angle_from_the_leaving_atom": 100}, {"atoms": "Ga2–O5", "group": "OH", "length_ang": 1.847, "bond_order": 0.68, "charge": -0.95, "hydrogen_bonds_accepted": 0, "angle_from_the_leaving_atom": 107}], "highest_filled_eV": -10.715, "lowest_empty_eV": 0.479}, "etchant_with_its_waters": {"molecules": "OH⁻ + 3 H₂O", "highest_filled_eV": -9.85}}, "mechanism": "hydrolysis, in which the metal's uptake of water isn't counted as a step of its own", "lowest_path_found": [{"point": "the reactants' complex", "molecules": "GaH₇NO₄⁻ + 3 H₂O", "free_energy_at_25_C_kJ_per_mol": {"ωB97M-V": -5.3, "PBE0-D3(BJ)": 3.4, "r²SCAN-D4": -10.4, "LC-ωPBE-D3(BJ)": 7.5, "ωB97M-V in C-PCM": -11.2}, "energy_without_thermal_terms_by_ωB97M-V_kJ_per_mol": -87.1, "centre": "Ga2", "centre's_charge": 1.26, "centre's_neighbours": [{"atoms": "Ga2–N5", "group": "NH₃, which leaves", "length_ang": 2.157, "bond_order": 0.35, "charge": -0.77, "hydrogen_bonds_accepted": 0}, {"atoms": "Ga2–O1", "group": "OH", "length_ang": 1.893, "bond_order": 0.63, "charge": -0.97, "hydrogen_bonds_accepted": 0, "angle_from_the_leaving_atom": 87}, {"atoms": "Ga2–O3", "group": "OH", "length_ang": 1.911, "bond_order": 0.56, "charge": -0.91, "hydrogen_bonds_accepted": 1, "angle_from_the_leaving_atom": 85}, {"atoms": "Ga2–O4", "group": "OH", "length_ang": 1.915, "bond_order": 0.56, "charge": -0.92, "hydrogen_bonds_accepted": 1, "angle_from_the_leaving_atom": 85}, {"atoms": "Ga2–O7", "group": "OH", "length_ang": 1.972, "bond_order": 0.51, "charge": -0.93, "hydrogen_bonds_accepted": 1, "angle_from_the_leaving_atom": 174}]}, {"point": "saddle 1", "what": "Between the two ends of its descents, Ga2–N5 breaks.", "unstable_mode_per_cm": "48i", "that_mode_mostly_changes": ["Ga2–N5"], "free_energy_at_25_C_kJ_per_mol": {"ωB97M-V": -1.2, "PBE0-D3(BJ)": 5.8, "r²SCAN-D4": -1.9, "LC-ωPBE-D3(BJ)": 10.8, "ωB97M-V in C-PCM": -15.2}, "energy_without_thermal_terms_by_ωB97M-V_kJ_per_mol": -70.8, "centre": "Ga2", "centre's_charge": 1.29, "centre's_neighbours": [{"atoms": "Ga2–N5", "group": "NH₃, which leaves", "length_ang": 2.915, "bond_order": 0.13, "charge": -0.83, "hydrogen_bonds_accepted": 0}, {"atoms": "Ga2–O1", "group": "OH", "length_ang": 1.864, "bond_order": 0.66, "charge": -0.95, "hydrogen_bonds_accepted": 0, "angle_from_the_leaving_atom": 78}, {"atoms": "Ga2–O3", "group": "OH", "length_ang": 1.873, "bond_order": 0.6, "charge": -0.91, "hydrogen_bonds_accepted": 1, "angle_from_the_leaving_atom": 78}, {"atoms": "Ga2–O4", "group": "OH", "length_ang": 1.879, "bond_order": 0.59, "charge": -0.9, "hydrogen_bonds_accepted": 1, "angle_from_the_leaving_atom": 78}, {"atoms": "Ga2–O7", "group": "OH", "length_ang": 1.886, "bond_order": 0.6, "charge": -0.91, "hydrogen_bonds_accepted": 1, "angle_from_the_leaving_atom": 177}]}, {"point": "the products' complex", "molecules": "GaH₄O₄⁻ + NH₃ + 3 H₂O", "free_energy_at_25_C_kJ_per_mol": {"ωB97M-V": -9.7, "PBE0-D3(BJ)": -8.1, "r²SCAN-D4": -12.6, "LC-ωPBE-D3(BJ)": 0.5, "ωB97M-V in C-PCM": -24.6}, "energy_without_thermal_terms_by_ωB97M-V_kJ_per_mol": -83.1, "centre": "Ga2", "centre's_charge": 1.34, "centre's_neighbours": [{"atoms": "Ga2–N5", "group": "NH₃, which leaves", "length_ang": 4.752, "bond_order": 0, "charge": -0.84, "hydrogen_bonds_accepted": 1}, {"atoms": "Ga2–O1", "group": "OH", "length_ang": 1.866, "bond_order": 0.62, "charge": -0.91, "hydrogen_bonds_accepted": 1}, {"atoms": "Ga2–O3", "group": "OH", "length_ang": 1.869, "bond_order": 0.62, "charge": -0.91, "hydrogen_bonds_accepted": 1}, {"atoms": "Ga2–O4", "group": "OH", "length_ang": 1.871, "bond_order": 0.61, "charge": -0.91, "hydrogen_bonds_accepted": 1}, {"atoms": "Ga2–O7", "group": "OH", "length_ang": 1.862, "bond_order": 0.67, "charge": -0.95, "hydrogen_bonds_accepted": 0}]}], "barrier": {"at_25_C_kJ_per_mol": {"ωB97M-V": 4.1, "PBE0-D3(BJ)": 5.8, "r²SCAN-D4": 8.5, "LC-ωPBE-D3(BJ)": 10.8, "ωB97M-V in C-PCM": 0.0}, "range_over_the_methods_kJ_per_mol": 10.8, "by_ωB97M-V_it_runs": "from the reactants' complex to saddle 1", "its_parts_by_ωB97M-V_kJ_per_mol": {"energy_in_a_vacuum": 34.4, "the_continuum": -18.1, "zero_point_energy": -7.1, "thermal_enthalpy": 2.2, "minus_T_times_entropy": -7.2}, "the_same_rise_by_the_structures'_B3LYP-D4_kJ_per_mol": 3.3}, "rates": [{"celsius": 25, "barrier_by_ωB97M-V_kJ_per_mol": 4.1, "log10_of_the_rate_per_second_with_1_mol_per_L_of_etchant": {"ωB97M-V": 12.1, "PBE0-D3(BJ)": 11.8, "r²SCAN-D4": 11.3, "LC-ωPBE-D3(BJ)": 10.9, "ωB97M-V in C-PCM": 12.8}}, {"celsius": 80, "barrier_by_ωB97M-V_kJ_per_mol": 9.2, "log10_of_the_rate_per_second_with_1_mol_per_L_of_etchant": {"ωB97M-V": 11.5, "PBE0-D3(BJ)": 10.5, "r²SCAN-D4": 11.6, "LC-ωPBE-D3(BJ)": 9.7, "ωB97M-V in C-PCM": 12.8}}], "net_reaction": {"about": "That bond's reaction with the neutral reagent, between separate molecules in the continuum with no explicit water, each at 1 mol/L but for water, which is pure. The form of [NH2][Ga]([OH])([OH])<-[OH2] that is used has NH₃(Ga) and OH(Ga) in place of the named form's NH₂(Ga) and OH₂(Ga), since none was found that is clearly lower by ωB97M-V. Against eight measured equilibria, ωB97M-V's net reactions are 28 kJ/mol (109%) too favourable for the four in which HF replaces a borate's OH, and 6 (47%) off on average for the rest.", "smiles": "O + [NH2][Ga]([OH])([OH])<-[OH2] >> N + [OH][Ga]([OH])([OH])<-[OH2]", "free_energy_at_25_C_kJ_per_mol": {"ωB97M-V": 39.1, "PBE0-D3(BJ)": 43.1, "r²SCAN-D4": 40.7, "LC-ωPBE-D3(BJ)": 45.1, "CCSD(T)": 40.6, "ωB97M-V in C-PCM": 37.9}, "energy_without_thermal_terms_by_ωB97M-V_kJ_per_mol": 53.6}, "starts_in_the_search": 11338, "series": ["Ga(OH)₂(H₂O) bound to an element of group V, in which what changes is the group that leaves", "M(OH)₂(H₂O)–NH₂, in which what changes is the element M", "Ga(OH)₂(H₂O)–NH₂ with each etchant"], "structures_ang": {"the separate cluster": ["N -1.009 0.330 1.095", "Ga 0.373 -0.023 -0.336", "O 0.257 -1.812 -0.792", "O -0.131 1.220 -1.605", "O 2.028 0.350 0.393", "H -0.993 1.308 1.403", "H -1.960 0.133 0.764", "H -0.557 -2.003 -1.281", "H 0.431 1.177 -2.392", "H -0.851 -0.251 1.925", "H 2.411 -0.427 0.827"], "the reactants' complex": ["O -1.133 -2.646 1.119", "Ga -0.399 -1.094 0.322", "O -1.562 0.368 -0.084", "O 1.507 -0.906 0.351", "N -0.328 -0.235 2.300", "O 0.677 0.383 -2.868", "O -0.477 -1.694 -1.554", "O -0.481 2.711 0.476", "O 1.893 1.628 -0.554", "H -1.348 -3.288 0.427", "H -1.785 0.342 -1.025", "H 1.874 -1.363 -0.419", "H -0.945 1.848 0.247", "H 0.086 0.700 2.290", "H -1.260 -0.144 2.711", "H 1.114 0.875 -2.143", "H 0.261 -0.400 -2.411", "H 0.056 -2.492 -1.681", "H -0.898 3.382 -0.084", "H 0.230 -0.803 2.941", "H 1.804 0.718 -0.160", "H 1.113 2.111 -0.200"], "saddle 1": ["O -1.095 -2.741 0.584", "Ga -0.442 -1.110 -0.040", "O 1.391 -0.800 0.195", "O -1.564 0.368 0.252", "N -0.255 -0.765 2.849", "O 1.196 0.353 -3.282", "O -0.483 -1.293 -1.916", "O -0.595 2.683 -0.659", "O 1.990 1.631 -0.865", "H -1.104 -2.724 1.551", "H 1.821 0.754 -0.430", "H -1.725 0.476 1.200", "H -0.990 1.822 -0.334", "H 0.372 -1.430 3.309", "H 0.120 0.165 3.051", "H 1.570 0.875 -2.540", "H 0.560 -0.256 -2.824", "H -1.390 -1.262 -2.254", "H -0.962 2.808 -1.546", "H -1.146 -0.825 3.349", "H 1.126 2.095 -0.789", "H 1.606 -0.824 1.138"], "the products' complex": ["O -1.836 0.693 -0.150", "Ga -1.506 -0.614 1.141", "O -0.009 -0.088 2.128", "O -1.217 -2.136 0.092", "N 1.705 2.246 -0.882", "O -0.416 0.361 -2.464", "O -2.887 -0.854 2.366", "O 2.258 -0.034 0.597", "O 1.105 -1.733 -1.284", "H -1.799 1.587 0.221", "H 0.066 -0.582 2.958", "H -1.217 -2.942 0.629", "H 1.476 -0.076 1.203", "H 1.221 2.973 -0.350", "H 2.453 2.712 -1.400", "H 0.183 -0.366 -2.186", "H -0.952 0.528 -1.649", "H -3.667 -1.242 1.941", "H 2.121 0.819 0.090", "H 1.038 1.885 -1.570", "H 1.602 -1.171 -0.642", "H 0.278 -1.966 -0.790"]}, "run_times": ["search by a learned potential (OrbMol-v2) plus a model of solvation, 8 runs (11 to 22 atoms): 32 to 961 s each on 16 vCPUs (AMD EPYC, Intel Xeon).", "convergence of saddles, with the descents to their ends, by B3LYP-D4 in C-PCM water, in PySCF (22 atoms): 581 s on 8 vCPUs (AMD EPYC).", "relaxation of the lowest candidates by B3LYP-D4 in C-PCM water, in PySCF, 2 runs (22 atoms): 290 to 304 s each on 8 vCPUs (AMD EPYC).", "vibrations by B3LYP-D4 in C-PCM water, in PySCF, 3 runs (22 atoms): 421 to 573 s each on 16 vCPUs (AMD EPYC, Intel Xeon).", "def2-TZVPD single points in PySCF, in four functionals in SMD water, and in ωB97M-V also in C-PCM and a vacuum, 8 runs (3 to 22 atoms): 14 to 621 s each on 4 vCPUs (AMD EPYC, Intel Xeon).", "relaxation of the lowest candidates by B3LYP-D4 in C-PCM water, in PySCF, 5 runs (3 to 11 atoms): 17 to 157 s each on 4 vCPUs (AMD EPYC, Intel Xeon).", "vibrations by B3LYP-D4 in C-PCM water, in PySCF, 5 runs (3 to 11 atoms): 7 to 186 s each on 4 vCPUs (AMD EPYC).", "search by a learned potential (OrbMol-v2) plus a model of solvation, 3 runs (3 to 10 atoms): 10 to 220 s each on 4 vCPUs (AMD EPYC)."]}